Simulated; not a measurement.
{"material": "amorphous Sb₂₉Ge₁₄Te₅₇", "family": "selector and phase-change alloys", "design": {"base": "Te", "second": "Ge", "second_percent": 14, "third": "Sb", "third_percent": 29, "fourth": null, "fourth_percent": 0}, "nominal_atomic_percent": {"Ge": 14.0, "Sb": 29.0, "Te": 57.0}, "method": "A learned potential (a NEP) cooled 6 melts of about 100 atoms (starting temperature 1200 K) at 2.1 to 6.3 K/ps, under 0.3 GPa, and another, PET-MAD, annealed them. r²SCAN+rVV10 then relaxed each glass's atoms and volume at 0 K. The melts were cooled under a load, which was chosen to bring six trial glasses near their measured densities. So fast a quench leaves more disorder than a real glass has, and the composition may really crystallise or unmix. The cells were relaxed in r²SCAN+rVV10 at one k-point, without spin, first by VASP and then more tightly by our DFT code, which moved a cell's atoms by up to 0.58 Å. The density, the neighbours, the spectrum and HSE06's levels are our DFT code's, of the cells as it left them. The moduli, the formation energy and any dielectric constant are VASP's, of the cells as VASP had left them. A cell counts as relaxed if no force is over 0.15 eV/Å. A learned potential proposes how the ions follow a strain or a field, and directions in which it slides are pinned. That can leave one cell's modulus a fifth too high. The moduli are Voigt's averages, an upper bound. Neighbours are counted within 0.4 Å of the sum of their covalent radii but not across four-membered rings, and their means are over the atoms. The mean bond length averages each kind of bond's median. The formation energy is from the elements' crystals and molecules, whose runs had their own cutoff and k-meshes, with no correction. The electrons' responses are plain r²SCAN's. The spectrum is our DFT code's, of independent electrons on a 2×2×2 mesh, with the empty bands raised by HSE06's shift. Tauc's line is fitted where α is 100,000 to 400,000 per cm. The index is at 1550 nm, from that spectrum alone. The index leaves out the defects' absorption, below the Tauc gap or under 0.25 eV in r²SCAN. From that cut up to the foot of the range of Tauc's fit, or to 0.2 eV above the cut if that is higher, ε₂ is capped by a curve of Tauc's form, (1 − cut/E)², which is scaled to meet the spectrum there, so that ε₂ falls to zero with no step. That shape is a choice. The index's standard error holds the cut and the cap still. A nearly gapless cell's index can be a fifth from the others'. The gap between a cell's HSE06 levels is left out where its gap at Γ in r²SCAN+rVV10 is under 0.25 eV, as such a cell may have a lower state with spin. In plain r²SCAN the mean gap of the cells whose HSE06 gaps are given is 0.60 eV at Γ, but 0.44 eV on the spectrum's mesh, so a gap at Γ can overstate a cell's band gap.", "check_against_measurements": {"summary": "Against measurements on chalcogenide films and glasses, this method's mean error, and its root-mean-square error in a change, were: density 3% low and 4% (32 cases, and 1 with no value); Young's modulus 14% low and 20% (32 cases); index 7% high and 11% (18 cases); dielectric constant κ 4% high and 24% (8 cases, and 2 with no value); Tauc gap 22% low and 29% (27 cases). Over amorphous materials of all sorts, they were 1% high and 2% for 50 bond lengths, and 1% high and 13% for 53 coordination numbers. Between like materials the Tauc gap did no better than predicting no change. There were too few cases to judge dielectric constant κ. No formation energy or thermal conductivity was compared. The check didn't have the cap on the spectrum, or our DFT code's relaxation, spectra and levels, so the errors with those are untested.", "properties": {"density": {"bar": "met", "least_change_taken_as_resolved": "10%"}, "Young's modulus": {"bar": "missed, with an error in a change of 20%, against a bar of 13% and 44% for predicting no change", "least_change_taken_as_resolved": "22%"}, "refractive index": {"bar": "missed, with an error in a change of 11%, against a bar of 3.5% and 22% for predicting no change", "least_change_taken_as_resolved": "13%"}, "mean bond length": {"bar": "missed, with an error in a change of 2.7% among films, against a bar of 2% and 22% for predicting no change", "least_change_taken_as_resolved": "4%"}, "mean coordination number": {"bar": "missed, with an error in a change of 13% (15% among films), against a bar of 10% and 69% for predicting no change", "least_change_taken_as_resolved": "17%"}}, "failed": {"Tauc gap, between like materials": "an error in a change of 29%, against a bar of 9% and 24% for predicting no change"}}, "density_g_per_cm3": {"mean": 5.721, "standard_error": 0.045, "cells": 6}, "youngs_modulus_gpa": null, "refractive_index": {"mean": 4.807, "standard_error": 0.149, "cells": 6}, "tauc_gap_ev": {"mean": 0.663, "standard_error": 0.047, "cells": 6}, "mean_coordination": {"mean": 2.703, "standard_error": 0.026, "cells": 6}, "mean_bond_length_angstrom": {"mean": 2.832, "standard_error": 0.009, "cells": 6}, "formation_energy_ev_per_atom": {"mean": 0.018, "standard_error": 0.002, "cells": 6}, "reuss_lower_bound_on_youngs_modulus_gpa": null, "neighbours": {"Ge": {"Ge": {"number": 0.119, "median_distance_angstrom": 2.543}, "Sb": {"number": 0.202, "median_distance_angstrom": 2.72}, "Te": {"number": 3.036, "median_distance_angstrom": 2.737}}, "Sb": {"Ge": {"number": 0.098, "median_distance_angstrom": 2.72}, "Sb": {"number": 0.264, "median_distance_angstrom": 2.918}, "Te": {"number": 2.874, "median_distance_angstrom": 2.883}}, "Te": {"Ge": {"number": 0.746, "median_distance_angstrom": 2.737}, "Sb": {"number": 1.462, "median_distance_angstrom": 2.883}, "Te": {"number": 0.064, "median_distance_angstrom": 2.846}}}, "spectrum": {"note": "Near and below the gap it includes the defect states that so fast a quench leaves. There one cell's transition can dominate, and so coarse a mesh can exaggerate it.", "photon_energy_ev": [0.2, 0.7, 1.2, 1.7, 2.2, 2.7, 3.2, 3.7], "epsilon_2": [0.0, 2.96, 9.401, 16.593, 21.439, 21.216, 18.097, 14.892]}, "each_cells_hse06_gap_between_levels_at_gamma_ev": [0.837, 0.885, 0.836, 0.774, null, 0.887], "hse06_shift_of_the_spectrum_ev": 0.258, "each_cells_refractive_index": [4.752, 4.553, 4.847, 4.498, 5.463, 4.677], "notes_on_the_results": {"why_null": "Values of youngs_modulus_gpa and reuss_lower_bound_on_youngs_modulus_gpa that aren't known to be sound are left out.", "remarks": ["6 of the 6 melts showed Bragg peaks at first, and ended amorphous only when cooled again, faster.", "Cell 1 gave no response to a field. The electrons didn't reach self-consistency.", "Cell 2 gave no response to a field. The electrons didn't reach self-consistency.", "Cell 3 gave no response to a field. The electrons didn't reach self-consistency.", "Cell 4 gave no response to a field. As VASP had left it, its gap in r²SCAN is under 0.25 eV, which is too narrow for a finite field.", "HSE06's highest filled and lowest empty levels at Γ may be a defect's.", "HSE06's shift is how much further apart it puts the six levels on each side of the gap, on average, than r²SCAN does.", "Tauc's line is fitted to the cells' mean r²SCAN spectrum of independent electrons, raised by HSE06's shift, where α is 100,000 to 400,000 cm⁻¹.", "The cells that have a spectrum have a mean density of 5.721 g/cm³.", "These cells' mean spectrum absorbs at the index's wavelength (α is about 40,000 cm⁻¹, before any cap), so that figure is the real part.", "The index depends on the place and the shape of its cut. With a linear ramp from 0.2 eV below the cut to 0.2 eV above it, in place of the cap, it would be 4.838."]}, "run_times": ["melt and quench on a learned NEP in LAMMPS, and an anneal on PET-MAD-S 1.6, 6 runs (98 to 102 atoms): 1,536 to 1,725 s each on 4 vCPUs (AMD EPYC).", "r²SCAN+rVV10 relaxation in our DFT code, 6 runs (98 to 102 atoms): 117 to 242 s each on 8 vCPUs (AMD EPYC, Intel Xeon).", "r²SCAN optical spectrum and HSE06 levels in our DFT code, 6 runs (98 to 102 atoms): 118 to 235 s each on 16 vCPUs (AMD EPYC)."]}